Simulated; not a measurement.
{"formula": "HfCoRhAl", "space_group": "F-43m", "property": "plasma frequency and Fermi velocity", "method": {"name": "r²SCAN", "program": "The DFT code and BoltzTraP2 26.3.1", "known_error": "In our tests on 28 metals, its plasma frequencies missed the measured ones by 13% in the median and were mostly too high, most of all in the magnets Fe and FeSn, at 1.7 and 2.6 times the measured."}, "notes": ["BoltzTraP2 interpolated the bands from 168 irreducible k-points. The sums over the Fermi surface are at 300 K, without spin–orbit coupling, averaged over magnetic domains. The plasma frequency is Drude's, unscreened. All electrons are taken to have one mean free path λ, which isn't calculated. Correlations that make electrons heavier are left out.", "These are the figures of the magnetic order that is given, and can change much with that order.", "The remaining notes are on the crystal's structure and ground state.", "r²SCAN puts the magnetic metals Cr, Fe and Co too low in energy beside many of their compounds, so one that has been made can seem unstable, most of all where that element is among its competing phases.", "r²SCAN can give a metal moments that are too large, or that the real one lacks, and can choose the wrong order."], "structure": {"cell": {"a": 6.166}, "sites": [["Hf", "4a", 0, 0, 0], ["Co", "4c", 0.25, 0.25, 0.25], ["Rh", "4d", 0.75, 0.75, 0.75], ["Al", "4b", 0.5, 0.5, 0.5]], "relaxed_in": "r²SCAN", "starting_structure": "a calculated one from the Open Quantum Materials Database"}, "values": {"plasma_frequency_eV": 3.55, "rms_fermi_velocity_1e5_m_per_s": 5.02, "resistivity_times_mean_free_path_1e-16_ohm_m2": 20.0}, "ground_state": {"method": "r²SCAN", "program": "dft", "energy_above_hull_meV_per_atom": 1, "magnetic_order": "antiferromagnetic"}, "notes_on_the_results": {"notes": ["On their own k-mesh, these sums have 0.28 states per eV and atom at the Fermi level."]}, "run_times": {"this_property": ["r²SCAN single point with band energies, 3 runs (8 atoms, 720 k-points, spin-polarised): from 28 s (bands at 75 k-points) to 29 s (bands at 320 k-points) on 16 vCPUs, summing to 86 s.", "BoltzTraP2, band interpolation and Boltzmann transport, 2 runs (8 atoms, 8 bands): 7 s (75 irreducible k-points) and 7 s (168 irreducible k-points) on 4 vCPUs (Intel Xeon).", "Together these used 24 vCPU-minutes."]}}